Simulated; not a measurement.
{"fragment": "CH3CH2CH3", "formula": "C3H8", "face": "ε-TaN(10-11)", "about": "Part of a network of reactions for the thermal atomic layer deposition of TaN on itself. The slab was cut from the crystal at rev-vdW-DF2's lattice (a = 5.210, c = 2.913 Å), and is 9.2 Å thick, with its lowest 58% of atoms held and N outermost. In rev-vdW-DF2 it had the lowest surface energy of 12 endings with the film's own formula, of 4 low-index faces that aren't polar, each in its smallest cell. In rev-vdW-DF2's tests of this slab with Cl, CO and an adatom, a finer k-mesh than the energies' moved an energy of adsorption by up to 0.02 eV (0.7%), a wider cell (where the site was the same) by 0.006 eV (0.3%), and more held layers by 0.03 eV (1.1%), where the percentages are of those energies' mean size. Vibrations are taken on a rigid slab, so by the reduced mass the stretch of a bond to one of its N, other than H's, can be a quarter or more too low. The film is taken to be this form of the crystal, though it may grow in another, or be amorphous.", "method": "Plane-wave PAW DFT. rev-vdW-DF2 made the structures and vibrations, from starts that learned potentials proposed, and r²SCAN+rVV10, optB88-vdW and RPBE are single points on those structures. optB88-vdW is close kin to rev-vdW-DF2, so their agreement shows little, and RPBE has no dispersion, so it binds large fragments too weakly. A star marks what is adsorbed. Each fragment is alone in its cell on a clean face, where a film that grows is crowded and rough. Energies are electronic, with no zero-point energy unless they say so. The slab is Ta48N48, with its lowest 56 atoms held, in a cell of 1.12 nm² by 27.5 Å, with a dipole correction. Its k-mesh is 2×2 shifted for structures and 3×3 shifted for energies, which are extrapolated from a Gaussian smearing of 0.2 eV. Each energy had a search for lower electronic states. rev-vdW-DF2's also tested for a magnet, and the other methods have spin only where it found one. Free molecules and solids were relaxed in rev-vdW-DF2 too, in cells and meshes of their own, and each method has one cutoff for them and the slab. Atoms count as bonded within 1.22 times the sum of their covalent radii plus 0.1 Å, and hollows of different stacking aren't told apart. Wavenumbers are with the slab held still, so by the reduced mass the stretch of a bond to one of its atoms is too low, by up to about half where that atom is much the lighter.", "search": "The learned potential PET-MAD relaxed 112 starts, which were made by docking it at random sites. It then tried 64 changes to the lowest. Another learned potential relaxed 144 more starts. DFT relaxed 5 of the proposed structures.", "known_errors": ["Against 9 binding energies of H, O and small molecules on Ru, Rh and Ir, derived from measurements, the mean absolute error was 0.33 eV (29% of the mean size) in rev-vdW-DF2, 0.49 (43%) in r²SCAN+rVV10, 0.33 (29%) in optB88-vdW and 0.29 (25%) in RPBE. In rev-vdW-DF2, all of them were too strong. RPBE's error is mostly that of NH₃ and two alkanes, which it binds too weakly or not at all. In rev-vdW-DF2, 7 differences between them of over 0.2 eV (0.61 on average) were 25% off, and 100% had the right sign. So rev-vdW-DF2 missed our pass mark (0.2 eV and 25%, with differences under 50% off and 85% right in sign). Trends between faces are barely tested. No measured case had a halogen, a precursor or a large ligand, or was on Mo or a compound.", "A random 75 early fragments were searched again, about three times as hard and from another seed. In rev-vdW-DF2 that found a state over 0.1 eV lower (3% of a mean formation energy) in 6 of them, by at most 0.8 eV. The larger ones among them had had about 50 to 65 starts on PET-MAD, where later ones have 112."], "adsorption_energy_eV": {"reaction": "CH3CH2CH3(g) → CH3CH2CH3*", "rev-vdW-DF2": -0.69, "r²SCAN+rVV10": -0.81, "optB88-vdW": -0.75, "RPBE": -0.02, "range": "0.79 eV, 139% of their mean size (0.12 eV without RPBE)", "signs": "too near zero to tell"}, "formation_energy_eV": {"reaction": "3 CH4(g) → CH3CH2CH3* + 2 H2(g)", "rev-vdW-DF2": 0.65, "r²SCAN+rVV10": 0.7, "optB88-vdW": 0.59, "RPBE": 1.59, "range": "1.00 eV, 113% of their mean size (0.11 eV without RPBE)", "signs": "agree"}, "desorption": {"about": "Whole, by detailed balance with an ideal gas, assuming that every collision sticks with no barrier, on 15 sites a nm². It may react sooner. The adsorbate's atoms vibrate harmonically on a rigid slab, with imaginary modes and those under 50 cm⁻¹ raised to that, which understates the entropy of what is loosely bound.", "°C": [200, 300, 400], "rev-vdW-DF2_zero_point_change_on_adsorbing_eV": 0.01, "free_energy_of_adsorption_at_10_Pa_eV": {"rev-vdW-DF2": [0.47, 0.7, 0.93], "r²SCAN+rVV10": [0.35, 0.59, 0.81], "optB88-vdW": [0.41, 0.64, 0.87]}, "log10_rate_constant_per_s": {"rev-vdW-DF2": [9.1, 10.2, 11.0], "r²SCAN+rVV10": [7.8, 9.2, 10.1], "optB88-vdW": [8.5, 9.7, 10.5], "range": [1.3, 1.0, 0.9]}, "unbound_at_this_structure_or_too_weakly_bound_for_a_rate_in": ["RPBE"]}, "in_rev-vdW-DF2": {"bonded": "C to 1 Ta; H to 1 Ta", "bonds_to_the_slab_Å": {"C5–Ta(s)": [2.68], "H6–Ta(s)": [2.19]}, "own_bonds_Å": {"C1–C5": 1.52, "C5–C8": 1.52}, "bader_charge_e": -0.04, "bader_charges_e": {"C1": 0.02, "C5": -0.03, "C8": 0.03}, "work_function_eV": {"clean": 4.28, "with_it": 3.83}, "d_band_centre_of_the_bonded_atoms_when_clean_eV": 0.78, "largest_move_of_a_slab_atom_Å": 0.05, "wavenumbers_cm-1": "21 46 81 135 143 177 196 291 380 864 882 887 904 1030 1150 1204 1232 1239 1353 1375 1434 1436 1446 1456 1519 2519 2748 2943 2945 3002 3006 3028 3030", "structure_Å": "C1 0.00 0.00 2.73; H2 0.01 -0.94 3.30; H3 -0.25 0.82 3.43; H4 -0.79 -0.07 1.97; C5 1.37 0.25 2.11; H6 1.60 -0.64 1.43; H7 1.32 1.21 1.54; C8 2.52 0.35 3.11; H9 2.62 -0.59 3.67; H10 2.32 1.15 3.83; H11 3.47 0.56 2.60; Ta(s) 1.88 0.31 -0.52"}, "run_times": ["a search for a fragment's poses with the learned potential PET-MAD (107 atoms): 873 s on 16 vCPUs (AMD EPYC).", "relaxations with a learned potential, and not DFT (107 atoms): 30 s on one shared H100.", "rev-vdW-DF2 relaxation of a slab, 6 runs (96 to 107 atoms): 72 to 1,818 s each on 16 vCPUs (AMD EPYC, Intel Xeon).", "rev-vdW-DF2 single point on a slab, with a search for lower electronic states, 3 runs (96 to 107 atoms): 88 to 945 s each on 16 vCPUs (AMD EPYC, Intel Xeon).", "r²SCAN+rVV10 single point on a slab, with a search for lower electronic states, 2 runs (96 to 107 atoms): 270 to 280 s each on 16 vCPUs (AMD EPYC).", "optB88-vdW single point on a slab, with a search for lower electronic states, 2 runs (96 to 107 atoms): 122 to 127 s each on 16 vCPUs (AMD EPYC, Intel Xeon).", "RPBE single point on a slab, with a search for lower electronic states, 2 runs (96 to 107 atoms): 87 to 103 s each on 16 vCPUs (AMD EPYC, Intel Xeon).", "rev-vdW-DF2 force constants of an adsorbate by finite differences in the DFT code, 2 runs (107 atoms): 1,260 to 1,586 s each on 16 vCPUs (Intel Xeon)."]}